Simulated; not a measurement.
{"formula": "KIn2UBr8", "space_group": "P2/m", "property": "effective masses", "method": {"name": "r²SCAN+rVV10 without spin–orbit coupling or phonons, as the bare bands' conductivity masses, averaged over each edge's carriers at 300 K", "program": "The DFT code and BoltzTraP2 26.3.1", "known_error": "Our tests don't cover masses that fail their checks, or that are from a gap under 0.1 eV."}, "notes": ["Carrier masses, by BoltzTraP2 on the DFT code's bands in r²SCAN+rVV10 without spin–orbit coupling, whose gap is 0.10 eV. They are averaged over the carriers in all of a band edge's valleys at 300 K, with one relaxation time. The figures in these notes are only a guide, and aren't given as values.", "In reality an actinide's 5f bands are much changed by spin–orbit coupling and by correlation, which are left out, so the figures for any edge that is made of them are only a rough guide.", "The remaining notes are on the crystal's structure and ground state.", "A partly filled 5f shell has several states in r²SCAN, and a calculation can end in one that is up to 0.1 eV per atom above the lowest, with another gap and another ranking of the magnetic orders.", "The ground state's moments on uranium are the spins alone, without the orbital moments that spin–orbit coupling brings. The real moments on uranium, and their order, may be quite different, or they may vanish.", "r²SCAN puts the filled 5f levels of uranium too high and the empty ones too low, so the real gap may be much wider than r²SCAN's, as it was by 1.5 to 2 eV in our tests of three dioxides.", "r²SCAN+rVV10 can choose the wrong magnetic order, or give one to a crystal that really has none."], "caution": "Some of these results are doubtful; see the notes after them.", "structure": {"cell": {"a": 6.655, "b": 9.094, "c": 7.17, "beta": 89.48}, "sites": [["K", "1a", 0, 0, 0], ["In", "2l", 0.5, 0.242, 0.5], ["U", "1b", 0, 0.5, 0], ["Br", "2m", 0.2737, 0, 0.3657], ["Br", "2n", 0.22, 0.5, 0.3253], ["Br", "4o", 0.2539, 0.2795, 0.8572]], "relaxed_in": "r²SCAN+rVV10", "starting_structure": "a calculated one from the Alexandria database"}, "values": {"electron_mass_mₑ": null, "hole_mass_mₑ": null}, "ground_state": {"method": "r²SCAN+rVV10", "program": "dft", "energy_above_hull_meV_per_atom": 136, "magnetic_order": "antiferromagnetic"}, "notes_on_the_results": {"notes": ["Those differ slightly, which adds to the error of any difference between the runs, and can by itself fail a check.", "Electrons: 0.57 mₑ along b, 2.04 at 4° from [101] and 3.15 along [10−1], with a harmonic mean of 1.17. Their density-of-states mass, with all bands and valleys, is 1.14 mₑ. At the edge's own wavevector, the next band of its spin lies 0.51 eV higher. Among the states within 0.1 eV of the edge, that vertical distance falls to about 0.36 eV.", "Holes: 1.81 mₑ along b, 2.65 at 2° from the normal to the ab plane and 12.1 at 2° from a, with a harmonic mean of 2.97. Their density-of-states mass, with all bands and valleys, is 4.80 mₑ. At the edge's own wavevector, the next band of its spin lies 0.23 eV lower. Among the states within 0.1 eV of the edge, that vertical distance falls to zero.", "The magnetic cell is twice as large as the crystal's primitive cell. That folds the bands, so the next band can be the same one, brought from another wavevector.", "With a gap under 0.1 eV the masses are unsure, since a slight error in the levels could close it, or change a light mass greatly.", "The remaining notes are on the crystal's structure and ground state.", "The crystal's strongest bonds, judged by their lengths, formed layers before its relaxation, and now form a three-dimensional network."]}, "run_times": {"this_property": ["r²SCAN+rVV10 single point with band energies, 2 runs (24 atoms, 108 k-points, bands at 26 k-points, spin-polarised): 38 to 83 s each on 16 vCPUs.", "r²SCAN+rVV10 single point with band energies (24 atoms, 108 k-points, bands at 26 k-points, spin-polarised): 6.8 min on 16 vCPUs (Intel Xeon).", "r²SCAN+rVV10 single point with band energies, 7 runs (24 atoms, 108 k-points, spin-polarised): from 14 min (bands at 186 k-points) to 25 min (bands at 320 k-points) on 32 vCPUs (Intel Xeon), summing to 2.1 h.", "BoltzTraP2, band interpolation and Boltzmann transport (24 atoms, 11 bands, 592 irreducible k-points): 13 s on 4 vCPUs (AMD EPYC).", "Together these used 70 vCPU-hours."]}}